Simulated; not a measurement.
{"formula": "Ti5Ir6Cu", "space_group": "Immm", "property": "optical response and colour of a metal", "method": {"name": "r²SCAN", "program": "dft", "known_error": "In our tests on 21 metals, its reflectance near 633 nm missed the measured one by 4 percentage points in the median, but by 19 to 28 in copper, TiN and AuAl₂, and in an earlier test by 38 in VN."}, "notes": ["The spectrum is that of independent particles, without local fields or spin–orbit coupling. The free electrons' damping isn't calculated, but taken as 0.1 eV. The transitions between bands are smeared by 0.1 eV, and their lifetimes, which would smooth peaks and dips, are left out.", "A reflectance is a flat surface's at normal incidence, and the colour is that of its mirror reflection in daylight. They and ε are means over polarisations. The film is free-standing and has that mean ε, and the sunlight is AM1.5G. The sphere is far smaller than the wavelength, and a value for a range is a mean over photon energy. The dip is the lowest clear local minimum from 390 to 750 nm, and its place is only rough.", "The lowest plasmon is taken as the first energy at which ε₁ rises through zero with an ε₂ under 2, or under 5 if that zero is sharp. The strongest peak of energy loss can lie far higher. Over 8 eV ε₁ often grazes zero, so the plasmon can be many eV wide, and another zero could have counted. Its energy hasn't been tested against measurement."], "values": {"unscreened_plasma_energy_of_free_electrons_eV": 3.99, "least_unscreened_plasma_energy_over_polarisations_eV": 2.21, "polarisation_of_plasmon_and_onset": "along b", "lowest_plasmon_eV": 13.3, "interband_onset_eV": null, "reflectance_percent": {"450 nm": 56, "550 nm": 55, "633 nm": 56, "650 nm": 56}, "permittivity_at_633_nm": {"ε1": 14, "ε2": 30}, "dip_in_reflectance": {"wavelength_nm": 510, "reflectance_percent": 55}, "interband_ε2": {"0.5 eV": 27, "0.75 eV": 17, "1 eV": 21, "1.25 eV": 25, "1.5 eV": 28, "2 eV": 30, "3 eV": 28, "5 eV": 14}, "colour_CIELAB": {"L*": 79, "a*": 1, "b*": -1, "C*": 1}, "sunlight_absorbed_by_an_opaque_piece_percent": 43, "daylight_through_a_10_nm_film_percent": 14, "width_of_hyperbolic_range_eV": 0.17, "absorption_of_a_small_sphere_in_water_um2_per_um3": {"400 to 700 nm": 7.7, "700 to 1350 nm": 3.5}, "mean_interband_ε2_from_800_to_2500_nm": 23}, "structure": {"cell": {"a": 4.135, "b": 6.846, "c": 12.363}, "sites": [["Ti", "2a", 0, 0, 0], ["Ti", "4i", 0, 0, 0.3521], ["Ti", "4j", 0.5, 0, 0.1769], ["Ir", "4h", 0, 0.2701, 0.5], ["Ir", "8l", 0, 0.2391, 0.1685], ["Cu", "2d", 0.5, 0, 0.5]], "relaxed_in": "r²SCAN", "starting_structure": "a calculated one from the Alexandria database"}, "ground_state": {"method": "r²SCAN", "program": "dft", "energy_above_hull_meV_per_atom": 19, "magnetic_order": "none"}, "notes_on_the_results": {"notes": ["The free electrons' plasma energy is 3.99 eV (2.2 along a, 6.2 along b and 2.2 along c). The plasmon is given for light polarised along b, where the crystal conducts best. That polarisation's ε₁ first rises through zero at 1.39 eV, but with an ε₂ of 21 that is too damped to count as a plasmon. The lowest zero that is sharp, or has little loss, is the plasmon at 13.30 eV.", "Up to 8 eV, the mean ε₂ of the transitions between bands has a local peak of 31 at 1.9 eV. For light polarised along b, the ε₂ of the transitions between bands is already over 1 at 0.3 eV, the lowest energy that is looked at, so no onset is given. A clear window, in which it stays under 1 just above the plasmon, is looked for only where the plasmon lies under 5 eV.", "At 633 nm, depending on the polarisation, it reflects 58% along a, 50% along b and 59% along c, a contrast of 9 points.", "The absorption of a small sphere of it in water has no strong, clear peak between 0.5 and 5 eV, but rises to 38 μm² per μm³ by 5 eV. The sphere's plasmon needs ε₁ near −3.5 and a small ε₂.", "From 0.70 eV to 0.87 eV the crystal is hyperbolic: ε₁ is negative for one polarisation and positive for another, and in both larger in size than ε₂. The loss matters least at 0.78 eV, where ε is 22 + 19i along a, −39 + 27i along b and 23 + 16i along c. Its lower end is set by the positive ε₁, and just beyond it ε is 17 + 18i along c. Its upper end is set by the negative ε₁, and just beyond it ε is −25 + 26i along b."]}, "run_times": {"this_property": ["r²SCAN single point with independent-particle optics (12 atoms, 432 k-points, 202 bands, k·p interpolation between the k-points): 8.7 min on 4 vCPUs (Intel Xeon)."]}}